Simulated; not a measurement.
{"formula": "Ba6MgAg5", "space_group": "Cmmm", "property": "relaxed structure and formation energy", "method": {"name": "r²SCAN", "program": "dft", "known_error": "On alloys and other crystals with few anions or none in our tests, it missed measured formation enthalpies by 0.05 eV per atom and volumes by 1.5% on average. Its competing phases and elements may have used any of our builds. Put on one zero, their energies agreed within 0.13 meV per atom in nine of ten, but about one magnetic run in fifty ended in another state."}, "notes": ["A learned potential took the relaxation's first steps, and DFT finished it. No distortion of lower symmetry was looked for, except any that an order of spins or orbitals brings, so the crystal may be unstable against one.", "The hull is built from a list of measured and predicted phases of these elements, in the same method. Most of those were relaxed by a learned potential and then loosely by DFT, which in a few left the potential's cell as it was.", "In our tests the cohesive energies of 22 transition metals missed by 0.4 eV per atom on average, and a compound carries its elements' errors in proportion.", "The states at the Fermi level are averaged over about 0.1 eV.", "A label such as Ba1 counts that element's sites, in the structure's order.", "The formation energy is relative to bcc Ba, hcp Mg and fcc Ag.", "Our list of phases has no other structure of this formula, so none was compared."], "structure": {"cell": {"a": 5.819, "b": 17.557, "c": 8.254}, "sites": [["Ba", "4k", 0, 0, 0.2631], ["Ba", "8n", 0, 0.3285, 0.2511], ["Mg", "2b", 0.5, 0, 0], ["Ag", "2c", 0.5, 0, 0.5], ["Ag", "4i", 0, 0.1528, 0], ["Ag", "4j", 0, 0.1681, 0.5]], "relaxed_in": "r²SCAN", "before_relaxation": {"source": "a calculated one from the Alexandria database", "space_group": "Cmmm", "cell": {"a": 5.862, "b": 17.645, "c": 8.343}, "sites": [["Ba", "4k", 0, 0, 0.2602], ["Ba", "8n", 0, 0.3294, 0.2515], ["Mg", "2b", 0.5, 0, 0], ["Ag", "2c", 0.5, 0, 0.5], ["Ag", "4i", 0, 0.1563, 0], ["Ag", "4j", 0, 0.1674, 0.5]]}}, "values": {"formation_energy_eV_per_atom": -0.179, "energy_above_hull_meV_per_atom": 55, "cohesive_energy_eV_per_atom": 2.54, "band_gap_eV": 0.0, "states_at_fermi_level_per_eV_per_atom": 1.03, "unenhanced_sommerfeld_coefficient_mJ_per_K2_per_mol_of_atoms": 2.42, "density_g_per_cm3": 5.46, "volume_Å3_per_atom": 35.14, "magnetic_order": "none", "dimensions_of_bonding": 3, "is_polar": false, "nearest_neighbours_Å": {"Ba–Ag": 3.45, "Ba–Mg": 3.63}, "neighbours": {"Ba1": "6 Ag (2 at 3.45, 2 at 3.51 and 2 at 3.54 Å), 2 Mg at 3.63 Å and 5 Ba (1 at 3.91 and 4 at 4.19 Å)", "Ba2": "7 Ag at 3.49 to 3.72 Å, 1 Mg at 3.65 Å and 6 Ba at 4.01 to 4.19 Å", "Mg": "8 Ba (4 at 3.63 and 4 at 3.65 Å)", "Ag1": "8 Ba (4 at 3.51 and 4 at 3.64 Å)", "Ag2": "8 Ba (2 at 3.45, 4 at 3.59 and 2 at 3.72 Å)", "Ag3": "8 Ba (2 at 3.49, 2 at 3.54 and 4 at 3.56 Å)"}, "shortest_distances_of_other_pairs_Å": {"Mg–Ag": 3.96}, "lowest_mixture_of_other_formulas": [{"formula": "BaAg", "space_group": "Pnma", "share_of_atoms": 0.833, "formation_energy_eV_per_atom": -0.267, "structure_is_from": "the Materials Project"}, {"formula": "BaMg2", "space_group": "P6_3/mmc", "share_of_atoms": 0.125, "formation_energy_eV_per_atom": -0.097, "structure_is_from": "the Materials Project"}, {"formula": "Ba", "share_of_atoms": 0.042}], "energy_above_that_mixture_meV_per_atom": 55}, "notes_on_the_results": {"notes": ["Weak moments appear on a coarse mesh of k-points, but not on the finest."]}, "run_times": {"relaxation_and_ground_state": ["The learned potential PET-MAD, first guess at the structure, which DFT may not use (12 atoms): 14 s on 4 vCPUs (AMD EPYC).", "r²SCAN single point, 4 runs (12 atoms): from 22 s (72 k-points, light settings) to 51 s (72 k-points, spin-polarised, light settings) on 4 vCPUs (AMD EPYC), summing to 2.5 min.", "r²SCAN relaxation, 5 runs (12 atoms): from 14 s (192 k-points, 3 steps) to 52 s (120 k-points, spin-polarised, 4 steps) on 16 vCPUs (AMD EPYC), summing to 2.8 min.", "r²SCAN single point with band energies (12 atoms, 120 k-points, bands at 115 k-points): 19 s on 16 vCPUs (AMD EPYC).", "Together these used 61 vCPU-minutes."]}}